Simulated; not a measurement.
{"formula": "Sr4CaYCu4Co2O14", "space_group": "C2/m", "property": "magnetic ground state among collinear orders", "method": {"name": "r²SCAN+U (U = 3 eV on Cu and 2.3 eV on Co)", "program": "dft", "known_error": "On oxides and halides with a U in our tests, it told rightly whether a magnet has a net moment or is an antiferromagnet in 158 of 184, missed measured ordered moments by 0.3 μB on average, and gave an order to 10 of 11 that really have none. Its competing phases and elements may have used one too. Put on one zero, their energies agreed within 0.13 meV per atom in nine of ten, but about one magnetic run in fifty ended in another state."}, "notes": ["The moments are spins alone, and a site's is that within a sphere whose radius is about 0.4 of its atom's shortest bond.", "A label such as O3 counts that element's sites, in the structure's order.", "The polarisation is averaged over about 0.1 eV.", "Moments that are too large can reverse the polarisation's sign, as they do in iron."], "caution": "Some of these results are doubtful; see the notes after them.", "values": {"magnetic_order": "ferrimagnetic", "kind_of_order_is_decided_in_this_method": true, "net_moment_μB_per_formula_unit": 7.32, "magnetisation_T": 0.25, "site_moments_μB": {"Cu": [0.52, -0.52], "Co": 2.62, "O3": 0.24, "O5": 0.22}, "spin_polarisation_at_fermi_level_percent": 65, "list_of_orders": [{"order": "the ground state's order (spins opposed in none of the Co–Co pairs at 2.88 Å, none of the Cu–Cu pairs at 3.40 Å, all at 3.80 Å, all at 3.82 Å and half of the Co–Cu pairs at 4.08 Å)", "energy_meV_per_magnetic_atom": -17.4}, {"order": "spins opposed in none of the Co–Co pairs at 2.88 Å, all of the Cu–Cu pairs at 3.40 Å, all at 3.80 Å, all at 3.82 Å and half of the Co–Cu pairs at 4.08 Å", "energy_meV_per_magnetic_atom": -16.4}, {"order": "spins opposed in none of the Co–Co pairs at 2.88 Å, half of the Cu–Cu pairs at 3.40 Å, half at 3.80 Å, half at 3.82 Å and 1/4 of the Co–Cu pairs at 4.08 Å", "energy_meV_per_magnetic_atom": -11.2}, {"order": "spins opposed in all of the Co–Co pairs at 2.88 Å, none of the Cu–Cu pairs at 3.40 Å, all at 3.80 Å, all at 3.82 Å and all of the Co–Cu pairs at 4.08 Å", "energy_meV_per_magnetic_atom": -5.6}, {"order": "parallel spins", "energy_meV_per_magnetic_atom": 0}, {"order": "Co opposed to Cu (spins opposed in none of the Co–Co pairs at 2.88 Å, none of the Cu–Cu pairs at 3.40 Å, none at 3.80 Å, none at 3.82 Å and all of the Co–Cu pairs at 4.08 Å)", "energy_meV_per_magnetic_atom": 0.2}]}, "structure": {"cell": {"a": 7.677, "b": 7.625, "c": 12.099, "beta": 108.65}, "sites": [["Sr", "4i", 0.1414, 0, 0.2941], ["Sr", "4i", 0.3422, 0, 0.7014], ["Ca", "2a", 0, 0, 0], ["Y", "2b", 0, 0.5, 0], ["Cu", "8j", 0.1785, 0.2505, 0.8584], ["Co", "4h", 0, 0.312, 0.5], ["O", "4i", 0.1899, 0, 0.8716], ["O", "4i", 0.3218, 0, 0.1317], ["O", "4i", 0.3272, 0, 0.4981], ["O", "8j", 0.0661, 0.2546, 0.1308], ["O", "8j", 0.072, 0.2388, 0.6477]], "relaxed_in": "r²SCAN+U (U = 3 eV on Cu and 2.3 eV on Co)", "starting_structure": "a calculated one from the Materials Project"}, "ground_state": {"method": "r²SCAN+U", "program": "dft", "energy_above_hull_meV_per_atom": 21}, "notes_on_the_results": {"notes": ["By their coarse meshes of k-points, the list's energies can be several meV off.", "Spins are parallel out to 3.25 Å, and opposed in all of the Cu–Cu pairs at 3.80 Å and in all at 3.82 Å. The pairs that O bridges at over 140° are Cu–O–Cu at 3.80 to 3.84 Å (171 to 173°), all opposed; and Co–O–Cu at 4.14 Å (160°), half opposed.", "This is the lowest state found from 27 collinear starts. The list's distances and energies, per Cu or Co atom, are from rougher runs with fewer k-points, on the structure relaxed from parallel spins. With the two compared states relaxed and with the full k-points, this state lies 34 meV per Cu or Co atom below parallel spins. The list leaves out further states, from −10.8 up.", "In its magnetic order, a distortion shifts atoms by up to 0.01 Å, which is averaged out in the structure that is given.", "The electrons with a U may settle in several states, and this is the lowest that a search found in this cell.", "The ground state's Fermi level lies about 0.3 eV below a gap of about 0.6 eV, with 1 hole between them for every 26 atoms. It isn't a half-metal: the minority spin has a gap of 0.64 eV, but the Fermi level lies 0.28 eV below it.", "The crystal comes out as a metal with its U, which suits insulators: a U favours moments, and an order of charges or orbitals that would open a gap can be missed."]}}